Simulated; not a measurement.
{"formula": "Sc2TiN3", "space_group": "I4/mmm", "property": "phonon-limited electrical resistivity", "method": {"name": "Harmonic phonons and their coupling to the electrons by linear response in r²SCAN, without spin–orbit coupling, and then the Boltzmann equation, whose result our own script scales to the converged plasma energy", "program": "dft", "known_error": "In our tests it gave 0.35 to 1.6 times the measured resistivities of 37 compounds, and typically 0.85 times."}, "notes": ["The mesh of phonons stands for a supercell 13 Å wide. The electrons' smearing of 0.4 eV, with which the phonons were calculated, can hide a weak charge-density wave. For the sums over the Fermi surface, the phonons and their coupling were interpolated onto a much denser mesh.", "The resistivity that is given without an axis is the inverse of the conductivity's mean over directions, the mean free path is a mean too, and the plasma energy a root mean square.", "In our tests on 20 superconductors, λ in r²SCAN was typically 1.5 times the value inferred from experiment."], "caution": "Some of these results are doubtful; see the notes after them.", "values": {"resistivity_300K_microohm_cm": 19, "resistivity_by_axis_300K_microohm_cm": {"a": 21, "c": 15}, "resistivity_rise_300K_percent_per_K": 0.45, "resistivity_77K_microohm_cm": 1.5, "resistivity_of_8nm_wire_along_best_of_three_axes_300K_microohm_cm": 25, "current_weighted_mean_free_path_300K_nm": 8.4, "drude_lifetime_300K_fs": 11, "electronic_thermal_conductivity_by_wiedemann_franz_300K_W_per_m_K": 40, "plasma_energy_eV": 5.0, "plasma_energy_by_axis_eV": {"a": 5.0, "c": 5.0}, "root_mean_square_fermi_speed_1e6_m_per_s": 0.68, "states_of_both_spins_at_fermi_level_per_eV_per_atom": 0.22, "electron_phonon_coupling_lambda": 0.44, "transport_electron_phonon_coupling": 0.57, "phonon_energy_below_which_half_of_the_transport_coupling_lies_meV": 33, "phonon_energy_below_which_half_of_the_resistivity_at_77K_lies_meV": 19}, "structure": {"cell": {"a": 3.117, "c": 13.164}, "sites": [["Sc", "4e", 0, 0, 0.3351], ["Ti", "2a", 0, 0, 0], ["N", "2b", 0, 0, 0.5], ["N", "4e", 0, 0, 0.1613]], "relaxed_in": "r²SCAN", "starting_structure": "a calculated one from the Alexandria database"}, "ground_state": {"method": "r²SCAN", "program": "dft", "energy_above_hull_meV_per_atom": 22, "magnetic_order": "none"}, "notes_on_the_results": {"notes": ["In μΩ cm, the resistivity is 1207 times the transport coupling, λ_tr, over the square of the plasma energy in eV, times 0.82 for how fully 300 K excites the phonons, and times 0.82 for the rest: the current favours the states that scatter least, and the bands change within kT of the Fermi level. The rise with temperature and the value at 77 K are by Ziman's formula, which at 77 K lay 10 to 80% above the full Boltzmann equation in our tests.", "The wire is a square one along c, the best of three directions at right angles, whose walls scatter every electron diffusely. Wires in other directions may differ: in our two tests on cubic metals, they gave up to 7% more in NiAl, and about twice as much in ReO₃.", "The mean free path isn't scaled to the converged plasma energy, and its convergence with the mesh for the Fermi surface wasn't checked. With an eighth of the points on the mesh for the Fermi surface, the resistivity comes out 2% lower, and the wire's differs by 1%. The full mesh's density of states is within 3% of the converged one. The phonons' own mesh wasn't refined. The phonons were calculated directly at none of the wavevectors that would double the primitive cell, so an instability there could be missed."]}, "run_times": {"this_property": ["r²SCAN single point, 2 runs (6 atoms): 3 s (128 k-points) and 21 s (1,600 k-points) on 4 vCPUs (AMD EPYC).", "r²SCAN relaxation (6 atoms, 576 k-points, 2 steps): 4 s on 4 vCPUs (AMD EPYC 9R45).", "r²SCAN DFPT electron–phonon coupling with its ground state, Boltzmann resistivity and Eliashberg equations (6 atoms, 675 k-points, 25-point q-mesh, 12,800-point fine k- and q-mesh): 76 min on 16 vCPUs (Intel Xeon).", "Together these used 20 vCPU-hours."]}}